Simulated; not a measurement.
{"material": "amorphous Zn₇₅Sn₁₆In₉ oxide", "family": "amorphous oxide semiconductors", "design": {"base": "Zn", "second": "In", "second_percent": 9, "third": "Sn", "third_percent": 16, "fourth": null, "fourth_percent": 0}, "nominal_atomic_percent": {"In": 4.08, "O": 54.65, "Sn": 7.26, "Zn": 34.01}, "method": "One cell of this glass, which learned potentials quenched from the melt and DFT then relaxed. One cell's values scatter about the glass's. Springs kept the hot anions from pairing. So fast a quench leaves more disorder than a real glass has, and the composition may really crystallise or unmix. VASP then calculated the cells in r²SCAN+rVV10 at one k-point, without spin. A cell counts as relaxed if no force is over 0.15 eV/Å. A learned potential proposes how the ions follow a strain or a field, and directions in which it slides are pinned. That can leave one cell's modulus a fifth too high. The moduli are Voigt's averages, an upper bound. Neighbours are counted within 1.32 times the cation's usual distance to its three nearest anions, and their means are over the cations. The mean bond length averages each kind of bond's median. The formation energy is from the elements' crystals and molecules, whose runs had their own cutoff and k-meshes, with no correction. The electrons' responses are plain r²SCAN's. ε∞ is from our DFT code, by perturbation theory on a 3×3×3 mesh, with the cells as VASP had relaxed them. The ions' part of κ is VASP's, with Born charges from a finite field at one k-point. The spectrum is VASP's, of independent electrons on a 3×3×3 mesh, with the empty bands raised by HSE06's shift. Tauc's line is fitted where α is 30,000 to 200,000 per cm, and no gap is given where it ends well below the cells' lowest transitions. The index is at 633 nm, from our DFT code's ε∞, with that spectrum's dispersion.", "check_against_measurements": {"summary": "Against measurements on dense films and bulk glasses of oxides and oxynitrides, this method's mean error, and its root-mean-square error in a change, were: density 1% low and 5% (45 cases); Young's modulus 18% low and 21% (29 cases); index 1% high and 3% (34 cases); dielectric constant κ 3% low and 37% (76 cases); Tauc gap 13% low and 23% (31 cases, and 1 with no value). Over amorphous materials of all sorts, they were 1% high and 2% for 50 bond lengths, and 1% high and 13% for 53 coordination numbers. No formation energy or thermal conductivity was compared. Those cases had ε∞ from VASP's finite field at one k-point, so the index and κ with our DFT code's ε∞ haven't been compared with measurements.", "properties": {"density": {"bar": "met", "least_change_taken_as_resolved": "12%"}, "Young's modulus": {"bar": "missed, with an error in a change of 21% (23% among films), against a bar of 11% and 64% for predicting no change", "least_change_taken_as_resolved": "26%"}, "refractive index": {"bar": "missed, with an error in a change of 4.1% among films, against a bar of 3.5% and 19% for predicting no change", "least_change_taken_as_resolved": "7%"}, "dielectric constant κ": {"bar": "missed, with an error in a change of 37% (45% among films), against a bar of 15% and 90% for predicting no change", "least_change_taken_as_resolved": "57%"}, "mean bond length": {"bar": "missed, with an error in a change of 2.7% among films, against a bar of 2% and 22% for predicting no change", "least_change_taken_as_resolved": "4%"}, "mean coordination number": {"bar": "missed, with an error in a change of 13% (15% among films), against a bar of 10% and 69% for predicting no change", "least_change_taken_as_resolved": "17%"}}}, "atoms_in_the_cell": {"In": 4, "O": 53, "Sn": 7, "Zn": 33}, "density_g_per_cm3": 5.979, "youngs_modulus_gpa": 107.796, "mean_coordination": 4.636, "mean_bond_length_angstrom": 2.029, "formation_energy_ev_per_atom": -1.638, "static_dielectric_constant": 13.237, "refractive_index": 2.137, "bulk_modulus_gpa": 108.785, "shear_modulus_gpa": 40.378, "electronic_dielectric_constant": 4.29, "hse06_gap_between_levels_at_gamma_ev": 2.332, "failures": [], "structure_from_the_learned_potential": {"cubic_cell_side_angstrom": 10.626, "positions_angstrom": {"In": [[7.122, 9.271, 9.126], [0.375, 6.07, 5.367], [2.251, 9.796, 1.286], [6.653, 9.017, 3.579]], "O": [[7.422, 6.498, 9.736], [7.57, 8.085, 7.466], [5.261, 8.08, 4.864], [3.606, 5.949, 3.025], [1.272, 6.05, 0.731], [2.311, 0.933, 2.359], [4.713, 1.727, 9.773], [10.089, 10.055, 7.317], [2.112, 7.594, 8.334], [5.55, 3.896, 8.513], [9.868, 2.392, 7.758], [5.317, 10.116, 2.373], [7.114, 2.156, 3.261], [10.17, 7.457, 9.221], [5.03, 6.403, 7.554], [6.24, 7.421, 2.116], [2.547, 10.257, 9.85], [1.039, 4.193, 5.836], [9.628, 5.008, 3.939], [10.137, 4.861, 8.731], [2.251, 2.944, 0.002], [7.26, 0.619, 8.293], [7.469, 10.335, 5.203], [6.895, 4.641, 1.769], [9.281, 7.051, 1.678], [4.581, 1.137, 4.899], [0.219, 9.388, 1.529], [6.645, 2.613, 6.167], [2.511, 2.185, 7.967], [2.766, 9.387, 3.948], [4.349, 5.064, 0.014], [8.319, 9.878, 2.532], [4.375, 2.947, 2.752], [10.012, 7.268, 6.653], [4.087, 3.765, 5.601], [4.867, 9.945, 7.082], [9.657, 4.235, 1.026], [5.197, 9.032, 9.773], [8.356, 7.746, 4.419], [2.46, 6.475, 5.487], [9.401, 2.12, 5.164], [7.969, 5.133, 6.747], [9.562, 1.739, 2.36], [10.457, 1.358, 10.14], [8.716, 9.778, 10.266], [7.93, 2.489, 10.485], [0.669, 7.137, 3.469], [1.478, 1.539, 5.267], [10.244, 10.051, 4.362], [1.397, 4.067, 3.049], [3.328, 8.085, 0.874], [2.406, 4.85, 8.459], [6.25, 4.989, 4.606]], "Sn": [[0.051, 5.484, 2.192], [8.799, 6.364, 8.162], [3.651, 3.437, 9.274], [9.778, 8.495, 3.112], [8.618, 0.795, 3.911], [8.159, 3.107, 1.73], [5.612, 2.968, 4.449]], "Zn": [[7.527, 6.353, 1.084], [4.251, 0.923, 2.872], [1.028, 6.001, 9.444], [4.114, 9.795, 5.254], [5.706, 5.734, 9.306], [0.521, 8.548, 7.861], [6.498, 2.226, 9.254], [9.246, 0.623, 8.744], [0.273, 3.109, 4.403], [8.486, 3.177, 6.619], [0.912, 3.646, 7.667], [9.821, 8.274, 0.204], [9.597, 0.36, 0.955], [1.432, 0.128, 4.012], [5.813, 4.698, 6.696], [8.819, 8.951, 6.109], [2.714, 7.522, 3.865], [3.113, 6.153, 1.146], [1.648, 1.335, 9.618], [3.11, 6.25, 7.263], [5.687, 8.023, 6.765], [0.025, 1.054, 6.429], [5.381, 6.42, 3.617], [3.296, 8.381, 9.52], [6.323, 0.676, 6.527], [5.199, 8.726, 1.082], [2.23, 2.822, 1.857], [5.08, 4.167, 1.517], [4.302, 0.103, 8.868], [2.807, 4.71, 4.477], [8.036, 5.785, 4.775], [9.726, 3.234, 9.814], [3.119, 2.121, 6.091]]}}, "structure_relaxed_by_dft": {"cubic_cell_side_angstrom": 10.606, "positions_angstrom": {"In": [[7.114, 9.231, 9.117], [0.369, 6.049, 5.351], [2.262, 9.767, 1.309], [6.642, 9.007, 3.571]], "O": [[7.408, 6.522, 9.712], [7.563, 8.077, 7.436], [5.241, 8.072, 4.852], [3.613, 5.902, 2.999], [1.252, 6.053, 0.718], [2.301, 0.942, 2.348], [4.691, 1.716, 9.795], [10.082, 10.046, 7.315], [2.126, 7.578, 8.294], [5.545, 3.875, 8.507], [9.846, 2.395, 7.763], [5.323, 10.115, 2.353], [7.095, 2.157, 3.262], [10.165, 7.459, 9.189], [5.026, 6.389, 7.543], [6.232, 7.416, 2.123], [2.538, 10.216, 9.844], [1.027, 4.172, 5.82], [9.592, 4.979, 3.918], [10.114, 4.862, 8.711], [2.228, 2.956, 10.596], [7.237, 0.602, 8.287], [7.446, 10.314, 5.193], [6.879, 4.644, 1.764], [9.264, 7.042, 1.675], [4.574, 1.129, 4.887], [0.228, 9.372, 1.537], [6.632, 2.6, 6.165], [2.521, 2.16, 7.96], [2.768, 9.358, 3.86], [4.335, 5.063, 0.006], [8.308, 9.874, 2.528], [4.362, 2.948, 2.758], [10.003, 7.263, 6.63], [4.076, 3.756, 5.603], [4.823, 9.925, 7.064], [9.63, 4.231, 1.013], [5.187, 9.004, 9.746], [8.331, 7.73, 4.401], [2.453, 6.454, 5.456], [9.381, 2.115, 5.172], [7.956, 5.128, 6.738], [9.556, 1.753, 2.379], [10.437, 1.357, 10.137], [8.698, 9.755, 10.257], [7.917, 2.472, 10.479], [0.668, 7.114, 3.461], [1.48, 1.526, 5.258], [10.221, 10.018, 4.373], [1.387, 4.067, 3.039], [3.323, 8.059, 0.872], [2.407, 4.836, 8.431], [6.233, 4.976, 4.602]], "Sn": [[0.043, 5.474, 2.18], [8.789, 6.369, 8.14], [3.649, 3.429, 9.264], [9.761, 8.477, 3.105], [8.6, 0.802, 3.914], [8.14, 3.109, 1.736], [5.599, 2.961, 4.453]], "Zn": [[7.517, 6.353, 1.08], [4.246, 0.938, 2.842], [1.037, 5.998, 9.409], [4.107, 9.777, 5.205], [5.7, 5.728, 9.298], [0.547, 8.546, 7.832], [6.481, 2.203, 9.259], [9.223, 0.616, 8.75], [0.26, 3.093, 4.376], [8.465, 3.177, 6.62], [0.912, 3.643, 7.658], [9.832, 8.263, 0.199], [9.572, 0.364, 0.968], [1.425, 0.123, 4.001], [5.804, 4.687, 6.693], [8.818, 8.946, 6.092], [2.706, 7.488, 3.838], [3.091, 6.137, 1.129], [1.642, 1.316, 9.606], [3.114, 6.22, 7.224], [5.672, 8.016, 6.758], [0.035, 1.072, 6.444], [5.365, 6.41, 3.62], [3.304, 8.351, 9.492], [6.3, 0.665, 6.526], [5.188, 8.703, 1.074], [2.22, 2.822, 1.845], [5.049, 4.208, 1.549], [4.278, 0.111, 8.845], [2.801, 4.68, 4.462], [8.014, 5.774, 4.763], [9.722, 3.23, 9.798], [3.12, 2.096, 6.088]]}}, "run_times": ["r²SCAN response to a field in our DFT code, 4 runs (97 to 99 atoms): 27 to 32 s each on one H100."]}